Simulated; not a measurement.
{"formula": "Ti3Rh4Cu", "space_group": "R-3m", "property": "relaxed structure and formation energy", "method": {"name": "r²SCAN", "program": "dft", "known_error": "On alloys and other crystals with few anions or none in our tests, it missed measured formation enthalpies by 0.05 eV per atom and volumes by 1.5% on average. Its competing phases and elements may have used any of our builds. Put on one zero, their energies agreed within 0.13 meV per atom in nine of ten, but about one magnetic run in fifty ended in another state."}, "notes": ["A learned potential took the relaxation's first steps, and DFT finished it. No distortion of lower symmetry was looked for, except any that an order of spins or orbitals brings, so the crystal may be unstable against one.", "The hull is built from a list of measured and predicted phases of these elements, in the same method. Most of those were relaxed by a learned potential and then loosely by DFT, which in a few left the potential's cell as it was.", "In our tests the cohesive energies of 22 transition metals missed by 0.4 eV per atom on average, and a compound carries its elements' errors in proportion.", "The states at the Fermi level are averaged over about 0.1 eV.", "A label such as Ti1 counts that element's sites, in the structure's order.", "The formation energy is relative to ω-Ti (lower in r²SCAN than its usual form), fcc Rh and fcc Cu.", "Our list of phases has no other structure of this formula, so none was compared."], "caution": "Some of these results are doubtful; see the notes after them.", "values": {"formation_energy_eV_per_atom": -0.753, "energy_above_hull_meV_per_atom": 0, "cohesive_energy_eV_per_atom": 5.72, "band_gap_eV": 0.0, "states_at_fermi_level_per_eV_per_atom": 0.64, "unenhanced_sommerfeld_coefficient_mJ_per_K2_per_mol_of_atoms": 1.51, "density_g_per_cm3": 9.08, "volume_Å3_per_atom": 14.15, "magnetic_order": "none", "dimensions_of_bonding": 3, "is_polar": false, "nearest_neighbours_Å": {"Ti–Rh": 2.53, "Rh–Cu": 2.68}, "neighbours": {"Ti1": "8 Rh (2 at 2.53 and 6 at 2.61 Å) and 6 Ti at 3.15 Å", "Ti2": "8 Rh (3 at 2.56, 1 at 2.59 and 4 at 2.73 Å), 3 Cu at 2.95 Å and 3 Ti at 3.15 Å", "Rh1": "5 Ti (1 at 2.53, 3 at 2.56 and 1 at 2.59 Å), 3 Cu at 2.68 Å and 3 Rh at 3.03 Å", "Rh2": "7 Ti (3 at 2.61 and 4 at 2.73 Å), 1 Cu at 2.73 Å and 6 Rh (3 at 2.96 and 3 at 3.03 Å)", "Cu": "8 Rh (6 at 2.68 and 2 at 2.73 Å) and 6 Ti at 2.95 Å"}, "lowest_mixture_of_other_formulas": [{"formula": "Ti9Rh11", "space_group": "I4/m", "share_of_atoms": 0.5, "formation_energy_eV_per_atom": -0.842, "structure_is_from": "our own calculations"}, {"formula": "Ti2Rh3Cu", "space_group": "P-3m1", "share_of_atoms": 0.45, "formation_energy_eV_per_atom": -0.725, "structure_is_from": "Alexandria"}, {"formula": "Cu", "share_of_atoms": 0.05}], "energy_above_that_mixture_meV_per_atom": -5}, "structure": {"cell": {"a": 4.305, "c": 21.161}, "sites": [["Ti", "3a", 0, 0, 0], ["Ti", "6c", 0, 0, 0.2422], ["Rh", "6c", 0, 0, 0.1196], ["Rh", "6c", 0, 0, 0.3712], ["Cu", "3b", 0, 0, 0.5]], "relaxed_in": "r²SCAN", "before_relaxation": {"source": "a guess, made by putting other elements into another crystal's structure, and relaxing or resizing it with learned potentials", "space_group": "R-3m", "cell": {"a": 4.319, "c": 21.083}, "sites": [["Ti", "3a", 0, 0, 0], ["Ti", "6c", 0, 0, 0.2432], ["Rh", "6c", 0, 0, 0.1204], ["Rh", "6c", 0, 0, 0.3722], ["Cu", "3b", 0, 0, 0.5]]}}, "notes_on_the_results": {"notes": ["In a separate calculation of its elastic constants at 0 K, a strain lowered the structure's energy, so it came out mechanically unstable. These values are for it undistorted.", "The relaxed crystal is itself among the listed phases, one built by analogy with a form of Ti₃Co₄Cu.", "No lower state came from starting with parallel or opposed spins."]}, "run_times": {"relaxation_and_ground_state": ["The learned potential PET-MAD, first guess at the structure, which DFT may not use (8 atoms): 11 s on 4 vCPUs (Intel Xeon).", "r²SCAN single point, 11 runs: from 7 s (8 atoms, 256 k-points, light settings) to 26 s (16 atoms, 128 k-points, spin-polarised, light settings) on 4 vCPUs (AMD EPYC), summing to 2.8 min.", "r²SCAN relaxation (8 atoms, 392 k-points, 5 steps): 7 s on 16 vCPUs (AMD EPYC).", "r²SCAN single point with band energies (8 atoms, 500 k-points, bands at 213 k-points): 9 s on 16 vCPUs (AMD EPYC).", "Together these used 16 vCPU-minutes."]}}